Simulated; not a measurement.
{"material": "amorphous SiO₂/largely crystalline HfO₂ with an oxide layer of 50% Be and 50% Nb", "family": "dipole layers between amorphous silica and largely crystalline hafnia", "design": {"dopant": "Nb", "codopant": "Be", "share": 50}, "added_cations_1e14_per_cm2": {"Be": 3.63, "Nb": 3.63}, "method": "Learned potentials made this structure. NEP89 quenched the two films, and PET-MAD relaxed them, and then, with every mass set to 25 u, melted the middle of the stack at 5000 K, held it at 3200 K for 4.5 ps, cooled it to 1400 K in 9 ps and then to 100 K, and relaxed it. r²SCAN at 500 eV (PAW, Γ point, dipole correction) then relaxed it for up to 12 steps, towards 0.12 eV/Å. Atoms tagged 0 stayed where the potentials put them, and those tagged 2 moved as one body. The undoped stacks' and crystalline oxides' values were calculated beforehand in the DFT code, with the same PAW files. A threshold shift is the vacuum step of a blank, which is the same stack with a layer of HfO₂, less this stack's.", "check_against_measurements": "This method missed its check: for six elements, differences between mean shifts were 0.32 V off, where 0.25 was allowed and predicting no change gives 0.44. That supports a large change's direction, and not its size. The other quantities are unchecked. No measured shift was compared for Be. No measured shift was compared for Nb.", "limits": "There is no silicon channel, gate metal or fixed charge, and the layer was put at the interface by hand. The potentials have no explicit long-range electrostatics. PET-MAD's energies favour large dipoles more than r²SCAN's do, so it probably exaggerates differences between layers. The slab's free faces can set its gap. The melt's height is fixed by an assumed volume for each oxide, which the added thickness mostly repeats.", "note": "This is one small glass. Its step scatters from glass to glass by 0.6 to 1.2 V, depending on the layer, so only the mean of many is a prediction. A state's shares are as the DFT code divides it among the atoms, and another division would give other shares.", "zero_of_the_shifts": "The blank only adds HfO₂ to HfO₂, which should shift nothing, yet its vacuum step lies 0.26 ± 0.05 V from that of the stack with no layer, for an unknown cause. So the zero of these shifts is unsure by about that much, and those from the blank were mostly more negative than the measured ones. This layer's mean shift is negative from the blank and positive from the stack with no layer, so the calculation doesn't show which way it moves a threshold.", "threshold_shift_of_all_cells_V": {"mean": -0.103, "standard_error": 0.074, "cells": 126, "mean_from_the_stack_with_no_layer": 0.166}, "r2SCAN": {"vacuum_step_hafnia_less_silica_eV": -1.959, "slab_gap_eV": 3.494, "highest_filled_state_shares": {"Si": 0.07, "O": 0.93, "Hf": 0.0, "Nb": 0.0, "Be": 0.0}, "lowest_empty_state_shares": {"Si": 0.01, "O": 0.35, "Hf": 0.06, "Nb": 0.58, "Be": 0.0}, "threshold_shift_V": 0.479, "largest_force_left_eV_per_angstrom": 0.159, "dopants": {"Be": {"effective_coordination_number": 3.22, "oxygen_bond_angstrom": 1.594, "share_of_its_oxygens_on_Si": 0.09, "share_of_its_oxygens_on_Hf": 0.73}, "Nb": {"effective_coordination_number": 4.64, "oxygen_bond_angstrom": 1.924, "share_of_its_oxygens_on_Si": 0.33, "share_of_its_oxygens_on_Hf": 0.56}}, "Si_O_Si_bridges": 43, "oxygens_on_one_Si": 10, "O_O_bonds": 0}, "structure_from_the_learned_potentials": {"cell_angstrom": [10.5, 10.5, 29.0], "elements": "Si O Si O O O O O O Si O O Si O O O Si O O O Si O O O Si O O O O O Si O Si Si Si Si Si Si O O O O O Si Si O O O Si O O Si O Si Si O O Si O Si O O O O Si O O O O O Si O O Hf O O O O O O O O Hf Hf O Hf O O Hf O O O O O O O O O Hf Hf Hf Hf Hf Hf Hf O Hf O O O O O Hf Hf Hf Hf O O O Hf O O O Hf O O O Hf O O O O O Hf Hf O O O O Hf O Hf O O Nb O O O O O Nb O O O O O Be Be O O Be Be Nb Nb O O", "tags": "0010100110000100011111110000010100001110001101101101011001100100011011102112212211121121212121122212121112211112112122112222112222121221121212211111111111111111111111", "positions_angstrom": [[4.132, 8.754, 6.033], [2.688, 8.373, 5.331], [7.681, 7.03, 14.288], [7.721, 10.191, 6.394], [8.001, 7.598, 12.763], [3.812, 10.216, 6.641], [1.936, 1.716, 6.151], [4.652, 2.426, 10.401], [4.551, 4.968, 14.722], [5.612, 3.394, 6.745], [0.353, 2.418, 8.241], [10.269, 0.332, 6.747], [8.254, 7.881, 8.568], [9.218, 2.975, 10.402], [8.756, 3.938, 8.003], [3.432, 5.638, 8.451], [9.342, 2.672, 8.834], [2.146, 2.091, 10.793], [1.356, 7.36, 12.632], [3.666, 8.668, 12.28], [2.534, 8.219, 13.368], [6.482, 4.502, 10.773], [9.11, 5.51, 11.415], [1.41, 6.505, 10.149], [0.407, 1.832, 6.703], [3.043, 1.366, 8.42], [9.001, 9.326, 8.551], [4.945, 4.82, 6.321], [0.233, 7.231, 5.652], [1.631, 9.11, 10.689], [9.237, 6.753, 6.091], [3.651, 7.877, 9.74], [8.638, 3.799, 6.376], [2.546, 6.866, 9.076], [3.883, 5.871, 6.896], [1.753, 7.31, 6.178], [0.892, 7.723, 11.136], [7.192, 3.99, 13.782], [1.354, 1.736, 13.26], [9.83, 2.774, 5.875], [2.514, 5.866, 6.001], [5.71, 3.415, 8.349], [0.538, 3.855, 11.99], [1.792, 2.855, 12.184], [7.04, 8.724, 6.175], [9.269, 2.039, 15.904], [10.163, 10.499, 14.985], [8.46, 1.379, 8.356], [5.673, 3.546, 9.925], [8.519, 3.45, 12.958], [4.424, 7.41, 6.921], [8.567, 7.035, 11.367], [5.634, 8.903, 5.371], [3.265, 9.067, 10.771], [9.433, 3.962, 11.696], [9.16, 6.843, 7.714], [8.917, 5.226, 5.663], [3.394, 1.469, 9.991], [7.734, 7.314, 9.992], [3.354, 1.25, 6.852], [6.888, 8.104, 7.696], [8.785, 6.129, 15.308], [7.098, 3.296, 6.079], [4.581, 2.198, 6.34], [8.854, 0.055, 7.506], [3.159, 3.615, 12.703], [5.833, 3.255, 13.23], [1.863, 7.658, 7.798], [3.88, 10.498, 10.424], [7.96, 4.979, 20.03], [4.365, 3.614, 13.771], [8.114, 7.74, 5.428], [9.203, 1.478, 23.615], [4.32, 10.372, 19.566], [5.286, 4.933, 19.832], [6.394, 1.475, 23.665], [9.204, 4.98, 23.612], [8.402, 8.457, 15.154], [1.464, 3.226, 21.853], [3.959, 8.476, 23.616], [3.768, 8.282, 16.717], [0.034, 4.918, 19.803], [9.391, 7.678, 16.668], [10.498, 10.224, 23.242], [5.605, 3.492, 17.624], [4.325, 3.184, 19.607], [3.954, 1.482, 23.611], [4.915, 5.769, 17.127], [7.831, 1.477, 22.142], [5.47, 1.6, 19.524], [3.995, 6.725, 21.656], [6.18, 7.484, 14.991], [9.209, 8.478, 23.615], [8.119, 3.785, 17.822], [2.782, 4.894, 19.998], [3.951, 4.98, 23.616], [6.393, 4.976, 23.666], [3.988, 3.233, 21.656], [6.64, 5.314, 18.414], [5.248, 6.726, 23.242], [1.974, 8.701, 17.862], [2.582, 4.978, 22.14], [9.36, 3.162, 19.476], [9.4, 6.589, 19.586], [3.985, 6.642, 19.574], [6.714, 3.227, 21.852], [0.0, 6.727, 23.237], [1.714, 1.504, 16.287], [8.115, 8.48, 20.034], [8.076, 1.305, 19.776], [7.125, 0.373, 14.615], [9.24, 3.225, 21.658], [9.369, 4.271, 16.142], [1.487, 4.905, 18.255], [7.83, 4.977, 22.141], [1.594, 1.504, 18.357], [9.243, 10.225, 21.658], [1.144, 4.977, 23.663], [2.46, 4.933, 16.408], [9.487, 10.129, 19.384], [1.143, 1.476, 23.669], [6.4, 8.478, 23.667], [6.717, 10.226, 21.85], [5.243, 3.227, 23.24], [3.994, 2.658, 15.073], [2.893, 1.539, 20.042], [6.719, 6.728, 21.855], [5.251, 10.225, 23.24], [1.467, 10.227, 21.853], [3.993, 10.223, 21.659], [8.677, 9.541, 17.557], [9.243, 6.728, 21.655], [3.17, 8.561, 19.914], [2.586, 8.478, 22.142], [2.58, 1.477, 22.142], [0.052, 1.517, 19.762], [3.003, 3.191, 18.054], [1.47, 6.728, 21.848], [2.376, 6.745, 18.327], [10.494, 3.225, 23.242], [6.14, 9.86, 18.908], [7.835, 8.477, 22.143], [1.15, 8.475, 23.665], [0.07, 8.095, 19.026], [4.521, 7.023, 15.635], [0.278, 3.209, 17.899], [0.764, 8.37, 16.247], [0.636, 10.268, 18.189], [1.937, 9.451, 14.153], [8.076, 6.746, 18.011], [8.274, 0.259, 15.863], [7.161, 1.304, 17.236], [5.815, 7.267, 19.073], [7.06, 5.572, 13.654], [0.347, 3.714, 14.98], [7.385, 3.666, 15.41], [7.009, 2.836, 16.905], [6.779, 0.912, 18.78], [3.246, 7.118, 14.303], [10.344, 5.787, 17.323], [0.754, 9.399, 15.049], [6.782, 8.485, 19.138], [0.529, 1.813, 14.976], [4.022, 3.988, 16.426], [9.845, 7.981, 11.034], [3.1, 10.469, 18.027]]}, "structure_after_r2SCAN": {"cell_angstrom": [10.5, 10.5, 29.0], "elements": "Si O Si O O O O O O Si O O Si O O O Si O O O Si O O O Si O O O O O Si O Si Si Si Si Si Si O O O O O Si Si O O O Si O O Si O Si Si O O Si O Si O O O O Si O O O O O Si O O Hf O O O O O O O O Hf Hf O Hf O O Hf O O O O O O O O O Hf Hf Hf Hf Hf Hf Hf O Hf O O O O O Hf Hf Hf Hf O O O Hf O O O Hf O O O Hf O O O O O Hf Hf O O O O Hf O Hf O O Nb O O O O O Nb O O O O O Be Be O O Be Be Nb Nb O O", "tags": "0010100110000100011111110000010100001110001101101101011001100100011011102112212211121121212121122212121112211112112122112222112222121221121212211111111111111111111111", "positions_angstrom": [[4.132, 8.754, 6.033], [2.688, 8.373, 5.331], [7.721, 6.464, 14.42], [7.721, 10.191, 6.394], [7.888, 7.066, 12.88], [3.812, 10.216, 6.641], [1.936, 1.716, 6.151], [4.468, 2.514, 10.384], [4.355, 4.318, 14.772], [5.612, 3.394, 6.745], [0.353, 2.418, 8.241], [10.269, 0.332, 6.747], [8.254, 7.881, 8.568], [9.203, 2.852, 10.409], [8.756, 3.938, 8.003], [3.432, 5.638, 8.451], [9.342, 2.672, 8.834], [1.978, 1.848, 10.77], [1.75, 7.092, 12.647], [3.803, 8.757, 12.322], [2.921, 7.944, 13.416], [6.404, 4.458, 10.81], [9.169, 5.296, 11.41], [1.382, 6.494, 10.127], [0.407, 1.832, 6.703], [3.043, 1.366, 8.42], [9.001, 9.326, 8.551], [4.945, 4.82, 6.321], [0.233, 7.231, 5.652], [1.638, 9.033, 10.879], [9.237, 6.753, 6.091], [3.627, 7.868, 9.787], [8.638, 3.799, 6.376], [2.546, 6.866, 9.076], [3.883, 5.871, 6.896], [1.753, 7.31, 6.178], [1.0, 7.585, 11.3], [7.095, 3.542, 13.814], [1.246, 1.166, 13.203], [9.83, 2.774, 5.875], [2.514, 5.866, 6.001], [5.71, 3.415, 8.349], [0.466, 3.51, 12.173], [1.646, 2.412, 12.252], [7.04, 8.724, 6.175], [9.264, 1.204, 15.815], [10.296, 9.679, 15.025], [8.46, 1.379, 8.356], [5.58, 3.553, 9.92], [8.444, 3.221, 12.946], [4.424, 7.41, 6.921], [8.624, 6.826, 11.467], [5.634, 8.903, 5.371], [3.277, 9.062, 10.833], [9.413, 3.75, 11.744], [9.16, 6.843, 7.714], [8.917, 5.226, 5.663], [3.319, 1.43, 9.988], [7.932, 7.31, 10.057], [3.354, 1.25, 6.852], [6.888, 8.104, 7.696], [8.844, 5.409, 15.29], [7.098, 3.296, 6.079], [4.581, 2.198, 6.34], [8.854, 0.055, 7.506], [3.041, 3.077, 12.793], [5.779, 2.814, 13.161], [1.863, 7.658, 7.798], [3.874, 10.484, 10.411], [8.015, 3.976, 20.043], [4.303, 3.014, 13.763], [8.114, 7.74, 5.428], [9.293, 0.438, 23.644], [4.4, 9.348, 19.585], [5.345, 3.931, 19.862], [6.484, 0.436, 23.694], [9.294, 3.94, 23.642], [8.625, 7.771, 15.218], [1.554, 2.187, 21.883], [4.049, 7.436, 23.645], [3.736, 7.191, 16.697], [0.082, 3.91, 19.871], [9.483, 6.806, 16.762], [10.588, 9.185, 23.271], [5.658, 2.505, 17.68], [4.419, 2.162, 19.631], [4.044, 0.443, 23.64], [4.994, 4.814, 17.12], [7.921, 0.437, 22.172], [5.557, 0.571, 19.561], [4.085, 5.686, 21.686], [6.417, 6.942, 15.454], [9.3, 7.438, 23.645], [8.178, 2.814, 17.818], [2.848, 3.86, 20.034], [4.041, 3.94, 23.646], [6.483, 3.936, 23.696], [4.079, 2.194, 21.686], [6.672, 4.352, 18.429], [5.338, 5.687, 23.271], [2.058, 7.688, 17.876], [2.672, 3.938, 22.17], [9.436, 2.141, 19.502], [9.433, 5.563, 19.594], [4.034, 5.619, 19.611], [6.804, 2.187, 21.882], [0.091, 5.687, 23.267], [1.783, 0.688, 16.304], [8.181, 7.442, 20.068], [8.149, 0.286, 19.808], [7.178, -0.477, 14.632], [9.33, 2.186, 21.688], [9.304, 3.461, 16.098], [1.512, 3.895, 18.33], [7.921, 3.937, 22.171], [1.684, 0.509, 18.372], [9.333, 9.186, 21.687], [1.234, 3.938, 23.693], [2.438, 3.927, 16.488], [9.581, 9.13, 19.424], [1.234, 0.436, 23.698], [6.49, 7.438, 23.697], [6.807, 9.186, 21.879], [5.333, 2.187, 23.269], [4.091, 1.944, 15.003], [2.982, 0.51, 20.06], [6.809, 5.688, 21.885], [5.341, 9.185, 23.27], [1.557, 9.188, 21.883], [4.084, 9.184, 21.688], [8.757, 8.648, 17.619], [9.334, 5.688, 21.685], [3.244, 7.55, 19.948], [2.676, 7.438, 22.171], [2.67, 0.438, 22.172], [0.131, 0.497, 19.807], [3.104, 2.211, 18.086], [1.56, 5.689, 21.877], [2.386, 5.74, 18.415], [10.584, 2.186, 23.271], [6.222, 8.835, 18.932], [7.925, 7.437, 22.172], [1.24, 7.436, 23.694], [0.075, 7.093, 18.974], [4.732, 6.205, 15.545], [0.361, 2.185, 18.005], [0.837, 7.454, 16.256], [0.747, 9.269, 18.236], [2.241, 8.855, 14.52], [8.095, 5.797, 18.023], [8.348, -0.643, 15.851], [7.225, 0.342, 17.281], [5.855, 6.269, 19.13], [6.801, 5.12, 13.896], [0.354, 2.916, 15.066], [7.355, 3.015, 15.369], [7.037, 1.861, 17.072], [6.856, -0.119, 18.812], [3.956, 6.833, 13.991], [10.333, 4.822, 17.408], [0.919, 8.605, 15.175], [6.864, 7.455, 19.148], [0.576, 1.008, 14.997], [4.061, 3.123, 16.49], [9.946, 7.766, 11.514], [3.207, 9.447, 18.029]]}, "run_times": ["melt and quench of 2 cells with the learned potential PET-MAD, 64 runs (166 atoms): 3,505 to 8,430 s each on 4 vCPUs (AMD EPYC).", "r²SCAN relaxation, 128 runs (166 atoms): 115 to 928 s each on 16 vCPUs (AMD EPYC, Intel Xeon).", "HSE06 single point, 4 runs (166 atoms): 408 to 660 s each on 16 vCPUs (AMD EPYC, Intel Xeon)."]}